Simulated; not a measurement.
{"material": "amorphous Zr₅₈Hf₂₇La₁₅ oxide", "nominal_atomic_percent": {"Hf": 9.23, "La": 5.13, "O": 65.81, "Zr": 19.83}, "how_its_cells_were_made": "The learned potential PET-MAD-S 1.6 cooled 6 melts of about 100 atoms (starting temperature 4100 to 4500 K) at 90 to 98 K/ps, with its pressure corrected to DFT's, to 45% of their starting temperature, and then to 300 K in a few ps. VASP, in r²SCAN+rVV10 without spin, then relaxed each glass's atoms and volume at 0 K. Springs kept the hot anions from pairing. So fast a quench leaves more disorder than a real glass has, and the composition may really crystallise or unmix.", "cell": "Number 1 of 6. One cell's values scatter about the glass's.", "atoms_in_the_cell": {"Hf": 9, "La": 6, "O": 67, "Zr": 20}, "structure": {"method": "A learned potential's quench, last relaxed in r²SCAN+rVV10 by our DFT code.", "cubic_cell_side_angstrom": 10.942, "positions_angstrom": {"Hf": [[8.18, 3.42, 10.7], [5.95, 9.03, 2.45], [3.7, 0.6, 4.86], [2.36, 7.29, 1.74], [4.63, 1.49, 7.79], [10.65, 6.85, 10.58], [7.11, 10.93, 10.26], [3.16, 4.19, 6.83], [10.74, 4.15, 1.4]], "La": [[5.66, 9.14, 7.42], [0.37, 6.36, 4.64], [4.86, 5.4, 10.92], [4.33, 6.84, 4.6], [3.8, 9.52, 10.7], [10.12, 4.83, 7.82]], "O": [[0.02, 8.78, 10.04], [7.92, 5.11, 6.28], [10.69, 10.78, 3.36], [5.01, 1.59, 3.72], [3.22, 0.86, 1.23], [9.15, 4.66, 2.59], [9.98, 2.43, 7.56], [8.96, 7.16, 0.76], [0.11, 0.43, 0.99], [6.22, 7.1, 6.52], [6.1, 9.16, 9.84], [0.61, 6.22, 1.36], [7.02, 2.69, 5.26], [1.88, 9.22, 1.34], [3.33, 4.4, 4.35], [0.08, 8.92, 5.49], [4.15, 3.14, 0.2], [2.2, 7.27, 3.72], [3.39, 5.54, 1.83], [8.46, 8.95, 6.35], [2.38, 10.2, 4.2], [9.89, 4.73, 10.59], [8.53, 9.47, 9.27], [4.23, 8.24, 2.17], [4.03, 0.65, 9.56], [2.68, 0.29, 6.83], [10.64, 10.54, 7.84], [3.71, 8.62, 8.56], [8.61, 10.54, 0.66], [0.96, 1.06, 9.57], [8.23, 10.37, 3.71], [4.02, 5.31, 8.47], [6.48, 0.55, 8.37], [5.79, 10.59, 1.04], [7.23, 1.54, 2.62], [9.09, 6.8, 3.86], [2.87, 2.69, 8.42], [9.23, 6.96, 9.03], [3.99, 2.44, 5.95], [9.89, 6.81, 6.53], [5.87, 3.04, 7.86], [6.76, 4.95, 3.76], [0.91, 4.16, 3.18], [1.52, 3.22, 0.81], [2.2, 1.83, 3.61], [6.49, 7.46, 1.04], [8.01, 3.91, 8.71], [6.69, 7.59, 3.7], [1.36, 3.18, 6.44], [8.72, 1.26, 9.52], [1.2, 8.21, 7.67], [9.6, 2.21, 3.88], [0.9, 5.95, 9.19], [9.49, 2.55, 1.05], [3.03, 7.13, 10.64], [0.32, 0.86, 5.65], [6.47, 6.35, 9.24], [8.25, 0.66, 6.11], [10.25, 4.29, 5.33], [5.0, 4.89, 6.07], [5.3, 0.3, 6.19], [3.72, 8.55, 5.94], [5.38, 10.14, 3.99], [6.67, 1.98, 10.92], [4.94, 3.55, 2.43], [2.19, 5.91, 6.57], [7.13, 4.79, 0.71]], "Zr": [[0.86, 1.44, 7.57], [9.24, 0.77, 2.2], [6.82, 0.66, 4.52], [8.49, 3.92, 4.42], [8.03, 7.14, 5.52], [1.96, 9.4, 6.2], [7.96, 1.92, 7.72], [2.85, 3.71, 2.42], [1.57, 10.89, 2.38], [7.61, 7.72, 10.19], [9.75, 10.46, 5.2], [5.28, 3.57, 4.45], [6.35, 5.11, 7.61], [2.65, 2.0, 10.41], [0.52, 2.67, 4.65], [5.36, 1.74, 1.51], [10.06, 8.52, 7.78], [2.6, 6.9, 8.52], [10.27, 10.7, 10.11], [7.76, 6.23, 2.28]]}}, "density": {"method": "The volume that VASP's r²SCAN+rVV10 gave after the learned potential's quench.", "known_error": "It was 4% from the measured density (root mean square) in 45 oxide glasses and dense films.", "g_per_cm3": 6.76}, "thermal_conductivity": {"method": "Calculated by the harmonic theory of Allen and Feldman, in r²SCAN+rVV10 without spin, by our plane-wave PAW DFT code. That relaxed the cell's atoms again at its volume, to 0.003 eV/Å, and found its force constants by perturbation theory, at 500 eV and Γ. They were interpolated to 4×4×4 wavevectors, with the long-ranged forces of the Born charges. A mode's diffusivity sums its couplings to the others by the heat flux, and we gave that sum's delta function a Gaussian's standard deviation of 1.1 meV, which is four spacings of the lower half of the modes. The modes have Bose–Einstein statistics, and the structure is frozen at every temperature. Anharmonicity, the long free paths of sound waves, any electrons' heat and a film's interfaces are left out.", "known_error": "It usually reads low, and it failed its check on films. For about 55 bulk oxide glasses at room temperature, it gave a median 0.8 of the measured value, and 0.65 to 1.1 for eight in ten. About a quarter of those were measured as diffusivities, which we multiplied by our own heat capacities. For 19 oxide and nitride films the median was 0.8 too, but that range was 0.5 to 1.6, and it predicted the changes between one laboratory's films no better than assuming none. In–Zn and In–Ga–Zn oxides read 0.45 to 0.75, and no oxide of Hf or Zr could be checked. Other temperatures are nearly unchecked, and the cold values can be much lower still, as Si₃N₄'s was at 100 K.", "at_300_k_w_per_m_k": 0.922, "along_x_y_and_z_at_300_k_w_per_m_k": [0.945, 0.884, 0.937], "by_temperature_w_per_m_k": {"100 K": 0.447, "150 K": 0.633, "200 K": 0.766, "250 K": 0.858, "300 K": 0.922, "400 K": 1.0, "500 K": 1.04, "600 K": 1.07}}, "dielectric_response": {"method": "Perturbation theory in r²SCAN+rVV10 by our DFT code, on a shifted 2×2×2 mesh, with the ions' part from the harmonic modes at Γ. One soft mode can dominate that part in a cell.", "known_error": "These weren't themselves checked against measurements. In 356 oxide cells both constants were a median 2% above those of a method in VASP, whose static constant erred by about 25% against measured oxides. That one was 1.6 to 1.8 times too high for five of nine films with much La or Zr, and only 0.4 to 0.6 of the four highest measured constants, those of Nb₂O₅, SrTa₂O₆, LaLuO₃ and a bismuth borate.", "electronic_dielectric_constant": 4.63, "static_dielectric_constant": 24.2, "mean_born_charges_e": {"Hf": 5.1, "La": 4.33, "O": -2.6, "Zr": 5.12}}, "run_times": ["r²SCAN+rVV10 relaxation, perturbation theory with a field and Allen–Feldman sums in our DFT code (102 atoms): 777 s on 16 vCPUs (AMD EPYC)."]}